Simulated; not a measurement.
{"formula": "Cr23C6", "space_group": "Fm-3m", "property": "a calculation that gave no result", "of": {"calculation": "a slab", "settings": {"faces": 3, "most_electrons": 2100, "hybrid_electrons": 1200, "states": true, "thickness": 12, "hybrid": false}, "face": "(1 1 0)", "cut": "1 of 2"}, "method": {"name": "a slab, for the crystal as relaxed in r²SCAN", "program": "dft"}, "notes": ["Those differ slightly, which adds to the error of any difference between the runs, and can by itself fail a check.", "The remaining notes are on the crystal's structure and ground state.", "r²SCAN puts the magnetic metals Cr, Fe and Co too low in energy beside many of their compounds, so one that has been made can seem unstable, most of all where that element is among its competing phases.", "r²SCAN can give a metal moments that are too large, or that the real one lacks, and can choose the wrong order."], "caution": "The crystal's structure or ground state is in some doubt; see the notes after the results.", "structure": {"cell": {"a": 10.715}, "sites": [["Cr", "4a", 0, 0, 0], ["Cr", "8c", 0.25, 0.25, 0.25], ["Cr", "32f", 0.3824, 0.3824, 0.3824], ["Cr", "48h", 0, 0.17, 0.17], ["C", "24e", 0.2733, 0, 0]], "relaxed_in": "r²SCAN", "starting_structure": "a measured one from the Crystallography Open Database"}, "ground_state": {"method": "r²SCAN", "program": "dft", "energy_above_hull_meV_per_atom": 95, "magnetic_order": "ferrimagnetic", "kind_of_order_is_decided_in_this_method": false}, "notes_on_the_results": {"notes": ["The slab of (1 1 0) gave no values. A run needed more time or memory than it was given.", "The remaining notes are on the crystal's structure and ground state.", "The magnetic order is undecided, since most of the net moment is that of Cr spins, alone or in chains or layers, on which the other spins' couplings largely cancel, and no order was obtained that differs only in that these alternate.", "In its magnetic order, a distortion strains the crystal by up to 0.3% and shifts atoms by up to 0.07 Å, which is averaged out in the structure that is given."]}, "run_times": {"this_calculation": ["The learned potential PET-OMat, first guess at the structure, which DFT may not use (29 atoms): 15 s on 4 vCPUs (AMD EPYC).", "The learned potential PET-OMat, screening and relaxations of candidate slabs, 4 runs: from 65 s (at most 96 atoms, 1 face) to 99 s (at most 117 atoms, 1 face) on 16 vCPUs (AMD EPYC), summing to 5.6 min.", "r²SCAN relaxation in a fixed cell (58 atoms, 25 k-points, spin-polarised, cell with vacuum, 8 steps): 6.9 min on 16 vCPUs (AMD EPYC).", "r²SCAN single point (58 atoms, 64 k-points, spin-polarised, cell with vacuum): 47 min on 32 vCPUs (Intel Xeon).", "r²SCAN single point (29 atoms, 704 k-points, spin-polarised): 4.8 min on 32 vCPUs (AMD EPYC).", "r²SCAN relaxation in a fixed cell, with its SCF unconverged, 6 runs (spin-polarised, cell with vacuum): from 1.7 h (58 atoms, 25 k-points, 2 steps) to 6.1 h (87 atoms, 20 k-points) on 16 vCPUs (AMD EPYC), summing to 21 h.", "r²SCAN relaxation in a fixed cell, out of memory, 4 runs (spin-polarised, cell with vacuum): from 7 s (58 atoms, 25 k-points) to 22 s (87 atoms, 20 k-points) on 32 vCPUs (AMD EPYC), summing to 50 s.", "r²SCAN relaxation in a fixed cell, unfinished, 2 runs (87 atoms, 20 k-points, spin-polarised, cell with vacuum): 7.5 to 10 h each on 16 vCPUs (AMD EPYC).", "Together these used 649 vCPU-hours."]}}